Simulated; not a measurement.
{"formula": "Li4FeWTe2O12", "space_group": "P1", "property": "refractive index and optical absorption", "method": {"name": "r²SCAN+U by independent particles, moved to HSE06's gap, without excitons, local fields, phonons or spin–orbit coupling", "program": "dft", "known_error": "We have no test on magnets, and in our tests on 54 other crystals with direct gaps over 1.2 eV, it missed the refractive index measured below the gap by 3% on average."}, "notes": ["In a magnet one shift for all transitions is crude, and those within an ion's own shell, which colour many such crystals, are missing. If p, d or f levels of W and Te form a band edge, spin–orbit coupling mixes them, which can brighten a weak or forbidden transition, though not one that parity forbids, and can shrink the spread between polarisations.", "Spin–orbit coupling, which is left out, may change the gap and this spectrum.", "The onsets share the error of HSE06's gap. In our tests on 44 magnetic insulators of 3d metals, HSE06 missed the measured gap, mostly an edge of absorption, by 0.7 eV on average, and was usually too wide.", "The remaining notes are on the crystal's structure and ground state.", "The gap in r²SCAN+U may be too narrow, but a U on Mo or W can also open a gap in a crystal that is really a metal.", "The magnetic orders were compared without spin–orbit coupling, which is strong on W, and can change which is lowest.", "r²SCAN+U can choose the wrong magnetic order, or give one to a crystal that really has none."], "caution": "Some of these results are doubtful; see the notes after them.", "values": {"refractive_index_at_long_wavelengths": 2.26, "electronic_permittivity": 5.11, "refractive_index_at_589_nm": 2.27, "refractive_index_at_589_nm_by_polarisation": {"at 12° from a": 2.2, "at 23° from b": 2.26, "at 21° from c": 2.37}, "birefringence_at_long_wavelengths": 0.134, "birefringence_at_589_nm": 0.168, "abbe_number": null, "onset_of_direct_absorption_at_1_per_μm_eV": 1.09, "onset_above_band_gap_eV": 0.1, "onset_of_direct_absorption_at_10_per_μm_eV": 3.36, "direct_absorption_at_589_nm_per_μm": 5.5, "efficiency_of_an_ideal_solar_cell_0.5_μm_thick_by_direct_absorption_percent": 26.3}, "structure": {"cell": {"a": 5.089, "b": 5.376, "c": 7.392, "alpha": 85.28, "beta": 89.96, "gamma": 89.69}, "sites": [["Li", "1a", 0, 0, 0], ["Li", "1a", 0.0051, 0.0257, 0.5337], ["Li", "1a", 0.5009, 0.3673, 0.9458], ["Li", "1a", 0.5087, 0.4736, 0.521], ["Fe", "1a", 0.0039, 0.4408, 0.7284], ["W", "1a", 0.5055, 0.916, 0.233], ["Te", "1a", 0.0053, 0.4232, 0.2273], ["Te", "1a", 0.5001, 0.9195, 0.731], ["O", "1a", 0.1271, 0.4015, 0.9857], ["O", "1a", 0.1825, 0.0997, 0.2922], ["O", "1a", 0.2017, 0.7427, 0.6564], ["O", "1a", 0.3152, 0.2219, 0.6671], ["O", "1a", 0.3258, 0.5949, 0.2868], ["O", "1a", 0.3775, 0.923, 0.9814], ["O", "1a", 0.6312, 0.9163, 0.4756], ["O", "1a", 0.6702, 0.6061, 0.7792], ["O", "1a", 0.6984, 0.2302, 0.1605], ["O", "1a", 0.8044, 0.0996, 0.7849], ["O", "1a", 0.8254, 0.7347, 0.1575], ["O", "1a", 0.8797, 0.4058, 0.4686]], "relaxed_in": "r²SCAN+U (U = 2.5 eV on Fe and 3 eV on W)", "starting_structure": "a calculated one from the Alexandria database"}, "ground_state": {"method": "r²SCAN+U", "program": "dft", "energy_above_hull_meV_per_atom": 66, "magnetic_order": "antiferromagnetic"}, "notes_on_the_results": {"notes": ["Every transition is moved down by 0.05 eV, which makes the least direct gap 0.99 eV, as in HSE06. That is also its band gap. The calculated cell, of 40 atoms, is nearly 4 copies of a smaller one, whose bands it folds together, so the least direct gap here may be an indirect gap of that smaller cell.", "The transition across r²SCAN+U's least direct gap is weak: its Kane energy 2|p|²/m is 0.15 eV, as a mean over polarisations. No transition at that point up to 3.0 eV higher has a mean Kane energy of 1 eV.", "Some polarisation reaches 1 per μm at 1.01 eV, and at 1.42 eV all of them do, a spread of 0.41 eV. The first polarisation lies at 38° from b and the last at 43° from a, 85° apart.", "Up to 8 eV, the mean ε₂, smoothed by 0.1 eV, has peaks of 0.96 at 1.4 eV, 1.0 at 2.1 eV and 4.3 at 4.4 eV.", "Light of 589 nm lies above the direct gap, so the index there is the real part of a complex one, which we haven't tested and which can change fast with the wavelength. The mean index doesn't rise from 656 nm to 486, where it is 2.39 and 2.32, so it has no Abbe number.", "Sunlight (AM1.5G) offers 48.5 mA/cm² above the band gap of 0.99 eV, of which a film 500 nm thick on a mirror, with no reflection at its front, absorbs 40.7. With only the radiative loss of a perfect absorber with that gap, a film's efficiency would be 26.3%.", "HSE06 can hold up moments and open a false gap in a compound of a 4d or 5d metal that is really a metal, as many ruthenates and molybdates are.", "The remaining notes are on the crystal's structure and ground state.", "Against the structure on which the magnetic orders were first compared, the lowest one's relaxation shifts atoms by up to 0.08 Å."]}, "run_times": {"this_property": ["HSE06 single point, 2 runs (40 atoms, 16 k-points, spin-polarised): 4.2 to 4.3 min each on 16 vCPUs (Intel Xeon).", "PBEsol+U single point, 2 runs (40 atoms, 8 k-points, spin-polarised): 31 to 51 s each on 4 vCPUs (Intel Xeon).", "PBEsol+U search for the lowest filling of the orbitals (40 atoms, 8 k-points, spin-polarised, light settings): 4.3 min on 4 vCPUs (Intel Xeon).", "r²SCAN+U single point with independent-particle optics (40 atoms, 108 k-points, 264 bands, k·p interpolation between the k-points, spin-polarised): 9.8 min on 16 vCPUs (Intel Xeon).", "r²SCAN+U single point with independent-particle optics (40 atoms, 108 k-points, 1 k-point for the optics, 69 empty bands, spin-polarised): 7.8 min on 16 vCPUs (Intel Xeon).", "Together these used 7.3 vCPU-hours."]}}